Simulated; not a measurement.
{"formula": "Ce2MnO4", "space_group": "Fd-3m", "property": "altermagnetism and spin splitting", "method": {"name": "r²SCAN+U (U = 1 eV on Ce and 1.7 eV on Mn)", "program": "dft", "known_error": "Its classing of a given order agreed with a second analysis for all 137 antiferromagnets in our tests, and r²SCAN overstated the largest splitting by 40% in the one metal that we set against photoemission (Yang et al., arXiv:2405.12575)."}, "notes": ["These values belong to the calculated collinear order, which may well not be the real one, and another order would have others.", "The remaining notes are on the crystal's structure and ground state.", "In our tests on oxides, the gap in r²SCAN with a U missed measured ones by 0.5 eV on average, and was about as often too wide as too narrow.", "r²SCAN+U can choose the wrong magnetic order, or give one to a crystal that really has none."], "caution": "The crystal's structure or ground state is in some doubt; see the notes after the results.", "structure": {"origin_choice": 2, "cell": {"a": 9.771}, "sites": [["Ce", "16c", 0, 0, 0], ["Mn", "8b", 0.375, 0.375, 0.375], ["O", "32e", 0.2459, 0.2459, 0.2459]], "relaxed_in": "r²SCAN+U (U = 1 eV on Ce and 1.7 eV on Mn)", "starting_structure": "a calculated one from the Open Quantum Materials Database"}, "values": {"is_altermagnet": true, "largest_spin_moment_within_a_sphere_μB": 4.25, "wave_type": "d", "mean_splitting_in_the_top_1_eV_of_filled_states_eV": 0.05, "mean_splitting_in_the_bottom_1_eV_of_empty_states_eV": 0.052, "largest_splitting_in_those_filled_states_eV": 0.162, "is_clearly_below_other_sorts_of_order": false, "best_other_order_less_best_altermagnet_meV_per_magnetic_atom": 0.3}, "ground_state": {"method": "r²SCAN+U", "program": "dft", "energy_above_hull_meV_per_atom": 224, "magnetic_order": "antiferromagnetic", "kind_of_order_is_decided_in_this_method": false}, "notes_on_the_results": {"notes": ["In the calculated order, Mn spins are opposed in all of the Mn–Mn pairs at 4.23 Å. In the calculated order, Ce spins are opposed in 2/3 of the Ce–Ce pairs at 3.45 Å. The real crystal's pattern can be another.", "It is an altermagnet, of d-wave type. No translation or inversion takes one spin's atoms to the other's, but a fourfold screw rotation does. So the two spins' bands are split, with a sign that changes across two surfaces through Γ. Of the orders that were searched, the best that isn't an altermagnet lies within 1 meV per Ce or Mn atom of it, which is too close to rank. An order that alternates from cell to cell is no altermagnet. For each of the 3 distinct ways to double the cell, the one that is most like this order was also run, with no atom moved from this order's own relaxed structure. The lowest of those, which alternates across the (111) planes, lies within 1 meV per Ce or Mn atom of it, which is too close to rank. The energy that is given for the best other order counts the lowest of the doubled cells too.", "The splittings leave out spin–orbit coupling, and are between each band and the same band of the other spin at its k-point. A mean splitting is over a mesh of 1,009 k-points that is skewed to keep off the planes where symmetry allows no splitting. The largest splitting found in the top 1 eV of the filled states is 0.16 eV, between −0.17 and −0.01 eV from the valence top, at a point near k = (0.48, 0.45, 0.13). Bands are paired in order of energy, which understates a splitting where they cross. Here k is in the reciprocal axes of the conventional cell.", "The remaining notes are on the crystal's structure and ground state.", "One compound that might be among its lowest competing phases, Ce₁₆O₂₇ (from the Materials Project, space group P1, with 86 atoms in its primitive cell), went uncalculated, so the energy above the hull may be too low.", "The lowest calculated mixture of competing phases rests on the fitted energy of Mn, with which that metal's compounds are usually off by 0.1 eV for each of its atoms, and seldom by over 0.3. Alloys and other metal-rich compounds of Mn are left out in r²SCAN+U, and one of them might lower the mixture.", "The magnetic order is undecided, since the lowest states are too close to rank with confidence.", "The gap depends on the order: in r²SCAN+U and on the same k-points, another state, with a net moment of 1.0 μB per formula unit, has a gap that is 0.08 eV narrower."]}, "run_times": {"this_property": ["r²SCAN+U single point with band energies (14 atoms, 6×6×6 k-mesh, bands at 504 k-points, spin-polarised): 5.6 min on 16 vCPUs (Intel Xeon).", "r²SCAN+U single point (14 atoms, 128 k-points, spin-polarised): 4.2 min on 4 vCPUs (Intel Xeon).", "r²SCAN+U single point, 3 runs (28 atoms, 64 k-points, spin-polarised): 55 s to 3.0 min each on 16 vCPUs, summing to 6.3 min.", "Together these used 3.5 vCPU-hours."]}}